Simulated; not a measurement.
{"formula": "NbCuSi2", "space_group": "P4/nmm", "property": "relaxed structure and formation energy", "method": {"name": "r²SCAN", "program": "dft", "known_error": "On alloys and other crystals with few anions or none in our tests, it missed measured formation enthalpies by 0.05 eV per atom and volumes by 1.5% on average. Its competing phases and elements may have used one too. Put on one zero, their energies agreed within 0.13 meV per atom in nine of ten, but about one magnetic run in fifty ended in another state."}, "notes": ["A learned potential took the relaxation's first steps, and DFT finished it. No distortion of lower symmetry was looked for, except any that an order of spins or orbitals brings, so the crystal may be unstable against one.", "The hull is built from a list of measured and predicted phases of these elements, in the same method. Most of those were relaxed by a learned potential and then loosely by DFT, which in a few left the potential's cell as it was.", "In our tests the cohesive energies of 22 transition metals missed by 0.4 eV per atom on average, and a compound carries its elements' errors in proportion.", "The states at the Fermi level are averaged over about 0.1 eV.", "A label such as Si1 counts that element's sites, in the structure's order.", "The formation energy is relative to bcc Nb, fcc Cu and diamond Si.", "Our list of phases has no other structure of this formula, so none was compared."], "values": {"formation_energy_eV_per_atom": -0.454, "energy_above_hull_meV_per_atom": 0, "cohesive_energy_eV_per_atom": 5.37, "band_gap_eV": 0.0, "states_at_fermi_level_per_eV_per_atom": 0.15, "unenhanced_sommerfeld_coefficient_mJ_per_K2_per_mol_of_atoms": 0.36, "density_g_per_cm3": 6.32, "volume_Å3_per_atom": 13.96, "magnetic_order": "none", "dimensions_of_bonding": 3, "is_polar": false, "nearest_neighbours_Å": {"Cu–Si": 2.4, "Si–Si": 2.53, "Nb–Si": 2.65}, "neighbours": {"Nb": "8 Si (4 at 2.65 and 4 at 2.67 Å) and 4 Cu at 2.99 Å [distorted cuboctahedron]", "Cu": "4 Si at 2.40 Å, 4 Cu at 2.53 Å and 4 Nb at 2.99 Å [cuboctahedron]", "Si1": "4 Si at 2.53 Å and 4 Nb at 2.67 Å", "Si2": "4 Cu at 2.40 Å and 4 Nb at 2.65 Å"}, "shortest_distances_of_other_pairs_Å": {"Nb–Nb": 3.58}, "lowest_mixture_of_other_formulas": [{"formula": "NbSi2", "space_group": "P6_422", "share_of_atoms": 0.6, "formation_energy_eV_per_atom": -0.535, "structure_is_from": "the Materials Project"}, {"formula": "Cu4Si", "space_group": "P2_13", "share_of_atoms": 0.25, "formation_energy_eV_per_atom": -0.081, "structure_is_from": "our own calculations"}, {"formula": "NbCuSi", "space_group": "P4/nmm", "share_of_atoms": 0.15, "formation_energy_eV_per_atom": -0.526, "structure_is_from": "OQMD"}], "energy_above_that_mixture_meV_per_atom": -34}, "structure": {"origin_choice": 2, "cell": {"a": 3.575, "c": 8.738}, "sites": [["Nb", "2c", 0.25, 0.25, 0.2736], ["Cu", "2a", 0.75, 0.25, 0], ["Si", "2b", 0.75, 0.25, 0.5], ["Si", "2c", 0.25, 0.25, 0.8171]], "relaxed_in": "r²SCAN", "before_relaxation": {"source": "a calculated one from the Alexandria database", "space_group": "P4/nmm", "origin_choice": 2, "cell": {"a": 3.597, "c": 8.791}, "sites": [["Nb", "2c", 0.25, 0.25, 0.2744], ["Cu", "2a", 0.75, 0.25, 0], ["Si", "2b", 0.75, 0.25, 0.5], ["Si", "2c", 0.25, 0.25, 0.8148]]}}, "notes_on_the_results": {"notes": ["The relaxed crystal is itself among the listed phases, one from Alexandria.", "No lower state came from starting with parallel spins.", "Its electrons could fill whole bands, but these overlap the next by at least 0.78 eV."]}, "run_times": {"relaxation_and_ground_state": ["The learned potential PET-MAD, first guess at the structure, which DFT may not use (8 atoms): 12 s on 4 vCPUs (AMD EPYC).", "r²SCAN single point, 5 runs (8 atoms): from 5 s (294 k-points, light settings) to 19 s (768 k-points) on 4 vCPUs, summing to 43 s.", "r²SCAN relaxation (8 atoms, 384 k-points, 6 steps): 15 s on 4 vCPUs (Intel Xeon 6975P-C).", "r²SCAN single point with band energies (8 atoms, 384 k-points, bands at 198 k-points): 15 s on 4 vCPUs (Intel Xeon Platinum 8488C).", "Together these used 5.7 vCPU-minutes."]}}